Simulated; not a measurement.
{"formula": "EuS", "space_group": "Fm-3m", "property": "the electronic and static permittivities, Born charges and optical vibrations at Γ", "method": {"name": "the dielectric response, starting from the crystal as relaxed in r²SCAN0", "program": "our DFT code", "run_in": "PBEsol+U", "as_run": ["A magnet's response isn't set up here in r²SCAN0, and r²SCAN gave no gap of 0.3 eV or more, so the crystal was relaxed again in PBEsol+U, with a U of 8.8 eV on Eu. Its cell is then 3.8% smaller, and its gap on the k-mesh is 0.93 eV."], "in_general": "Perturbation theory gives the electronic permittivity and, except in most magnets, the Born charges. Where it can't take the ground state's functional, another stands in. Harmonic vibrations give the ions' part. Against measurements, r²SCAN's electronic permittivity was typically 5% off (HSE06's 2%), at worst 31% high or 66% low, and the top frequency 3%. Across 120 crystals, r²SCAN's static permittivity was typically 4% off below 20, and 21% above. Our DFT code gives the electrons' response and force constants. A repeat uses VASP. Our own scripts take slopes where runs give only forces or Berry phases, impose symmetry and sum rules, find the modes, and apply Gonze and Lee's formulas.", "caveats": ["In our tests on other crystals, without a U, PBEsol's electronic permittivity was typically 10% above measurement, and more at narrow gaps.", "In our tests r²SCAN's ε∞ was 7% above measurement in GaAs, but 29% in Cu₂O, whose band edge has d states."]}, "caution": "Some of these results are doubtful; see the notes after them.", "values": {"electronic_permittivity": 6.26, "static_permittivity": 14.3, "refractive_index": 2.502, "birefringence": 0, "lowest_optical_vibration_at_Γ_in_cm⁻¹": 173, "highest_vibration_at_Γ_without_the_longitudinal_shift_in_cm⁻¹": 173, "highest_vibration_at_Γ_with_the_longitudinal_shift_in_cm⁻¹": 262}, "structure": {"cell": {"a": 5.977}, "sites": [["Eu", "4a", 0, 0, 0], ["S", "4b", 0.5, 0.5, 0.5]], "relaxed_in": "r²SCAN0", "starting_structure": "a measured one from the Crystallography Open Database"}, "notes_on_the_results": {"notes": ["A magnet's response isn't set up here in r²SCAN0, and r²SCAN gave no gap of 0.3 eV or more, so the crystal was relaxed again in PBEsol+U, with a U of 8.8 eV on Eu. Its cell is then 3.8% smaller, and its gap on the k-mesh is 0.93 eV. In our tests on other crystals, without a U, PBEsol's electronic permittivity was typically 10% above measurement, and more at narrow gaps.", "Our DFT code calculated the response to a field and the vibrations at Γ by perturbation theory in PBEsol+U, for the relaxed crystal, in its magnetic order. The k-mesh may be coarse for the vibrations. It wasn't refined further, since a small error in their forces would change the static permittivity by under 4%.", "Electronic permittivity ε∞, with the ions held: 6.26. Well below the gap and above the vibrations, the mean gives a refractive index of 2.502. In PBEsol+U, whose gaps are usually too narrow, the least direct gap is only 1.46 eV, so the index and the figures that follow from it may be too large. In our tests r²SCAN's ε∞ was 7% above measurement in GaAs, but 29% in Cu₂O, whose band edge has d states.", "Born charges in e, as means over directions: Eu +2.59, S −2.59.", "Static permittivity, with the ions free and the cell held: 14.3. The ions' part comes from the vibration at 173 cm⁻¹, whose kinetic energy is 83% S and 17% Eu.", "Optical vibrations at Γ, without the longitudinal shift, in cm⁻¹: 173* (×3). Those marked * are infrared-active. With the field that a long polar wave brings, the highest frequency in any direction is 262 cm⁻¹."], "on_the_method": {"caveats": ["Our DFT code calculated the response to a field and the vibrations at Γ by perturbation theory in PBEsol+U, for the relaxed crystal, in its magnetic order. The k-mesh may be coarse for the vibrations. It wasn't refined further, since a small error in their forces would change the static permittivity by under 4%.", "In PBEsol+U, whose gaps are usually too narrow, the least direct gap is only 1.46 eV, so the index and the figures that follow from it may be too large."]}}, "run_times": {"this_calculation": ["Our DFT code, r²SCAN single point (2 atoms, 6×6×6 k-mesh, spin-polarised): 3 s on 4 vCPUs (AMD EPYC).", "Our DFT code, r²SCAN relaxation, 2 runs (2 atoms, spin-polarised): 15 s (12×12×12 k-mesh, 5 steps) and 19 s (16×16×16 k-mesh, 4 steps) on 4 vCPUs (AMD EPYC).", "Our DFT code, PBEsol+U single point, 3 runs (2 atoms, spin-polarised): from 1 s (6×6×6 k-mesh) to 4 s (12×12×12 k-mesh) on 4 vCPUs (Intel Xeon), summing to 7 s.", "Our DFT code, PBEsol+U relaxation, 2 runs (2 atoms, spin-polarised): 2 s (7×7×7 k-mesh, 2 steps) and 4 s (6×6×6 k-mesh, 5 steps) on 4 vCPUs (Intel Xeon).", "Our DFT code, PBEsol+U single point with band energies, 2 runs (2 atoms, 9×9×9 k-mesh, spin-polarised): 2 s (bands at 12 k-points) and 3 s (bands at 97 k-points) on 4 vCPUs (Intel Xeon).", "Our DFT code, PBEsol+U DFPT Γ-point phonons, permittivity and Born charges with their ground state (2 atoms, 432 k-points, 576-point k-mesh for the field's response in a reduced basis, spin-polarised): 59 s on 4 vCPUs (Intel Xeon).", "Together these used 7.6 vCPU-minutes."]}}